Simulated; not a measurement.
{"formula": "Sc3PtCu2In3", "space_group": "P-62m", "property": "relaxed structure and formation energy", "method": {"name": "r²SCAN", "program": "dft", "known_error": "On alloys and other crystals with few anions or none in our tests, it missed measured formation enthalpies by 0.05 eV per atom and volumes by 1.5% on average. Its competing phases and elements may have used any of our builds. Put on one zero, their energies agreed within 0.13 meV per atom in nine of ten, but about one magnetic run in fifty ended in another state."}, "notes": ["A learned potential took the relaxation's first steps, and DFT finished it. No distortion of lower symmetry was looked for, except any that an order of spins or orbitals brings, so the crystal may be unstable against one.", "The values with spin–orbit coupling rest on a further run, with no atom moved. All the others leave it out.", "The hull is built from a list of measured and predicted phases of these elements, in the same method. Most of those were relaxed by a learned potential and then loosely by DFT, which in a few left the potential's cell as it was.", "In our tests the cohesive energies of 22 transition metals missed by 0.4 eV per atom on average, and a compound carries its elements' errors in proportion.", "The states at the Fermi level are averaged over about 0.1 eV.", "The formation energy is relative to hcp Sc (ferromagnetic in r²SCAN, unlike the real metal; the moments lower that metal by about 40 meV per Sc atom), fcc Pt, fcc Cu and tetragonal In.", "Our list of phases has no other structure of this formula, so none was compared."], "structure": {"cell": {"a": 7.349, "c": 3.659}, "sites": [["Sc", "3f", 0.3951, 0, 0], ["Pt", "1a", 0, 0, 0], ["Cu", "2d", "1/3", "2/3", 0.5], ["In", "3g", 0.7225, 0, 0.5]], "relaxed_in": "r²SCAN", "before_relaxation": {"source": "a calculated one from the Open Quantum Materials Database", "space_group": "P-62m", "cell": {"a": 7.438, "c": 3.608}, "sites": [["Sc", "3f", 0.3935, 0, 0], ["Pt", "1a", 0, 0, 0], ["Cu", "2d", "1/3", "2/3", 0.5], ["In", "3g", 0.7209, 0, 0.5]]}}, "values": {"formation_energy_eV_per_atom": -0.598, "energy_above_hull_meV_per_atom": 60, "cohesive_energy_eV_per_atom": 4.24, "band_gap_eV": 0.0, "states_at_fermi_level_per_eV_per_atom": 0.51, "unenhanced_sommerfeld_coefficient_mJ_per_K2_per_mol_of_atoms": 1.19, "density_g_per_cm3": 7.78, "volume_Å3_per_atom": 19.01, "magnetic_order": "none", "formation_energy_with_spin_orbit_eV_per_atom": -0.595, "band_gap_with_spin_orbit_eV": 0.0, "states_at_fermi_level_with_spin_orbit_per_eV_per_atom": 0.51, "dimensions_of_bonding": 3, "is_polar": false, "nearest_neighbours_Å": {"Cu–In": 2.68, "Pt–In": 2.74, "Sc–Pt": 2.9}, "neighbours": {"Sc": "1 Pt at 2.90 Å, 4 Cu at 2.91 Å, 6 In (2 at 3.02 and 4 at 3.16 Å) and 2 Sc at 3.66 Å", "Pt": "6 In at 2.74 Å and 3 Sc at 2.90 Å", "Cu": "3 In at 2.68 Å and 6 Sc at 2.91 Å", "In": "2 Cu at 2.68 Å, 2 Pt at 2.74 Å and 6 Sc (2 at 3.02 and 4 at 3.16 Å)"}, "shortest_distances_of_other_pairs_Å": {"In–In": 3.53, "Pt–Pt": 3.66, "Cu–Cu": 3.66}, "lowest_mixture_of_other_formulas": [{"formula": "Sc11Pt4In9", "space_group": "Cmmm", "share_of_atoms": 0.381, "formation_energy_eV_per_atom": -0.869, "structure_is_from": "Alexandria"}, {"formula": "ScCu4In", "space_group": "F-43m", "share_of_atoms": 0.333, "formation_energy_eV_per_atom": -0.3, "structure_is_from": "the Materials Project"}, {"formula": "Sc3Pt2In3", "space_group": "P-62m", "share_of_atoms": 0.191, "formation_energy_eV_per_atom": -0.958, "structure_is_from": "OQMD"}, {"formula": "ScIn2", "space_group": "Cmmm", "share_of_atoms": 0.095, "formation_energy_eV_per_atom": -0.467, "structure_is_from": "the Materials Project"}], "energy_above_that_mixture_meV_per_atom": 60}, "notes_on_the_results": {"notes": ["No lower state came from starting with parallel or opposed spins."]}, "run_times": {"relaxation_and_ground_state": ["The learned potential PET-MAD, first guess at the structure, which DFT may not use (9 atoms): 12 s on 4 vCPUs (AMD EPYC).", "r²SCAN single point, 9 runs: from 9 s (9 atoms, 360 k-points, light settings) to 28 s (9 atoms, 686 k-points) on 4 vCPUs (AMD EPYC), summing to 2.9 min.", "r²SCAN single point, 3 runs (18 atoms, 180 k-points, spin-polarised, light settings): 28 to 39 s each on 16 vCPUs (AMD EPYC), summing to 1.7 min.", "r²SCAN relaxation (9 atoms, 250 k-points, 5 steps): 18 s on 4 vCPUs (AMD EPYC).", "r²SCAN single point with band energies (9 atoms, 297 k-points, bands at 132 k-points): 15 s on 16 vCPUs (AMD EPYC).", "r²SCAN single point with density of states (9 atoms, 128 k-points, 1,024-point k-mesh for the density of states): 23 s on 4 vCPUs (AMD EPYC).", "r²SCAN+SOC single point with density of states (9 atoms, 128 k-points, 1,024-point k-mesh for the density of states): 18 s on 16 vCPUs (AMD EPYC).", "Together these used 51 vCPU-minutes."]}}